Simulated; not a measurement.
{"formula": "Rb2MnBr2Cl2", "space_group": "Immm", "property": "refractive index and optical absorption", "method": {"name": "r²SCAN+U+rVV10 by independent particles, moved to HSE06's gap, without excitons, local fields, phonons or spin–orbit coupling", "program": "dft", "known_error": "We have no test on magnets, and in our tests on 54 other crystals with direct gaps over 1.2 eV, it missed the refractive index measured below the gap by 3% on average."}, "notes": ["In a magnet one shift for all transitions is crude, and those within an ion's own shell, which colour many such crystals, are missing.", "The onsets share the error of HSE06's gap. We have no test on such salts of divalent manganese, and in our tests on ten ionic halides without moments, to which it gave 4 to 6 eV, HSE06 was 1.1 to 2.6 eV narrower than the measured band gap.", "The remaining notes are on the crystal's structure and ground state.", "In our tests on five chlorides and bromides, the gap in r²SCAN with a U was up to 1.5 eV too narrow.", "r²SCAN+U+rVV10 can choose the wrong magnetic order, or give one to a crystal that really has none."], "values": {"refractive_index_at_long_wavelengths": 1.72, "electronic_permittivity": 2.98, "refractive_index_at_589_nm": 1.75, "refractive_index_at_589_nm_by_polarisation": {"along a": 1.77, "along b": 1.74, "along c": 1.74}, "birefringence_at_long_wavelengths": 0.025, "birefringence_at_589_nm": 0.028, "abbe_number": 37, "onset_of_direct_absorption_at_1_per_μm_eV": 5.1, "onset_above_band_gap_eV": 0.46, "onset_of_direct_absorption_at_10_per_μm_eV": 5.84, "direct_absorption_at_589_nm_per_μm": 0, "efficiency_of_an_ideal_solar_cell_0.5_μm_thick_by_direct_absorption_percent": 0.0}, "structure": {"cell": {"a": 4.16, "b": 7.222, "c": 14.142}, "sites": [["Rb", "4i", 0, 0, 0.3432], ["Mn", "2b", 0, 0.5, 0.5], ["Br", "4g", 0, 0.2534, 0], ["Cl", "4j", 0.5, 0, 0.1736]], "relaxed_in": "r²SCAN+U+rVV10 (U = 1.7 eV on Mn)", "starting_structure": "a calculated one from the Alexandria database"}, "ground_state": {"method": "r²SCAN+U+rVV10", "program": "dft", "energy_above_hull_meV_per_atom": 56, "magnetic_order": "antiferromagnetic"}, "notes_on_the_results": {"notes": ["Every transition is moved up by 0.74 eV, which makes the least direct gap 4.94 eV, as in HSE06. The band gap in HSE06 is 4.64 eV, and without phonons nothing is absorbed between the two.", "The transition across r²SCAN+U+rVV10's least direct gap is forbidden or nearly so: its Kane energy 2|p|²/m is under 0.01 eV. The first transition at that point whose mean Kane energy is 1 eV or more lies 1.46 eV higher.", "Some polarisation reaches 1 per μm at 5.07 eV, and at 5.73 eV all of them do, a spread of 0.66 eV. By axis, it is first reached at 5.07 eV along a, 5.16 eV along b and 5.73 eV along c. In between, the strongest absorption falls back to 1.7 per μm, at 5.37 eV.", "Up to 12 eV, the mean ε₂, smoothed by 0.1 eV, has peaks of 0.36 at 5.2 eV, 2.4 at 6.9 eV, 4.2 at 8.9 eV and 3.2 at 10.9 eV."]}, "run_times": {"this_property": ["HSE06 single point with band energies (14 atoms, 20 k-points, bands at 5 k-points, spin-polarised): 47 s on 16 vCPUs (Intel Xeon).", "r²SCAN+U+rVV10 single point with independent-particle optics (14 atoms, 96 k-points, 48-point k-mesh for the optics, 146 bands, k·p interpolation between the k-points, spin-polarised): 1.8 min on 16 vCPUs (Intel Xeon).", "r²SCAN+U+rVV10 single point with independent-particle optics (14 atoms, 96 k-points, 1 k-point for the optics, 46 empty bands, spin-polarised): 50 s on 16 vCPUs (Intel Xeon).", "Together these used 54 vCPU-minutes."]}}